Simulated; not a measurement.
{"formula": "Ba2InSe4", "space_group": "P-1", "property": "electric field gradients and quadrupole couplings", "method": {"name": "r²SCAN+rVV10", "program": "dft", "known_error": "In our tests on 74 crystals, 83 quadrupole couplings of various elements lay typically 10% from the measured ones, and within 25% four times in five, though small ones can be far off."}, "notes": ["The gradients are for atoms at rest. Vzz is the tensor's principal value of largest size. A coupling is the size of eQVzz/h, for the isotope's tabulated quadrupole moment Q (Stone, IAEA, INDC(NDS)-0833, 2021). A site's number counts its element's sites in the structure's order.", "Spin–orbit coupling is left out, which can move the gradients at and beside In. In our tests it moved some heavy elements' by next to nothing, and Bi's in Bi₂Se₃ by over half.", "The remaining notes are on the crystal's structure and ground state.", "The gap in r²SCAN+rVV10 is typically 20 to 30% too narrow, by our tests."], "caution": "Some of these results are doubtful; see the notes after them.", "values": {"sites": {"Ba1": {"Vzz_1e21_V_per_m2": 4.41, "asymmetry": 0.43, "isotope": "137Ba", "quadrupole_coupling_size_MHz": 25.2, "highest_NQR_line_MHz": 13.0}, "Ba2": {"Vzz_1e21_V_per_m2": 8.37, "asymmetry": 0.69, "isotope": "137Ba", "quadrupole_coupling_size_MHz": 47.8, "highest_NQR_line_MHz": 25.7}, "Ba3": {"Vzz_1e21_V_per_m2": -5.31, "asymmetry": 0.61, "isotope": "137Ba", "quadrupole_coupling_size_MHz": 30.3, "highest_NQR_line_MHz": 16.0}, "Ba4": {"Vzz_1e21_V_per_m2": 4.27, "asymmetry": 0.24, "isotope": "137Ba", "quadrupole_coupling_size_MHz": 24.4, "highest_NQR_line_MHz": 12.3}, "In1": {"Vzz_1e21_V_per_m2": -7.28, "asymmetry": 0.97, "Vzz_axis": "at 29° to its shortest bond (to Se)", "isotope": "115In", "quadrupole_coupling_size_MHz": 136, "highest_NQR_line_MHz": 20.8}, "In2": {"Vzz_1e21_V_per_m2": -10.9, "asymmetry": 0.6, "Vzz_axis": "at 13° to its shortest bond (to Se)", "isotope": "115In", "quadrupole_coupling_size_MHz": 203, "highest_NQR_line_MHz": 32.9}, "Se1": {"Vzz_1e21_V_per_m2": 60.0, "asymmetry": 0.01}, "Se2": {"Vzz_1e21_V_per_m2": 25.7, "asymmetry": 0.16}, "Se3": {"Vzz_1e21_V_per_m2": -21.0, "asymmetry": 0.59}, "Se4": {"Vzz_1e21_V_per_m2": 23.2, "asymmetry": 0.14}, "Se5": {"Vzz_1e21_V_per_m2": 23.5, "asymmetry": 0.05}, "Se6": {"Vzz_1e21_V_per_m2": 19.1, "asymmetry": 0.15}, "Se7": {"Vzz_1e21_V_per_m2": -15.6, "asymmetry": 0.95}, "Se8": {"Vzz_1e21_V_per_m2": 59.7, "asymmetry": 0.01}}}, "structure": {"cell": {"a": 6.481, "b": 10.433, "c": 13.506, "alpha": 104.48, "beta": 90.32, "gamma": 91.04}, "sites": [["Ba", "2i", 0.2386, 0.0791, 0.379], ["Ba", "2i", 0.2549, 0.433, 0.1101], ["Ba", "2i", 0.2554, 0.6219, 0.4769], ["Ba", "2i", 0.2583, 0.8925, 0.85], ["In", "2i", 0.1586, 0.8032, 0.1082], ["In", "2i", 0.3278, 0.206, 0.6971], ["Se", "2i", 0.0641, 0.3522, 0.312], ["Se", "2i", 0.2396, 0.3372, 0.5699], ["Se", "2i", 0.2447, 0.2198, 0.8852], ["Se", "2i", 0.2434, 0.0433, 0.1133], ["Se", "2i", 0.2467, 0.6266, 0.9466], ["Se", "2i", 0.2627, 0.9556, 0.6051], ["Se", "2i", 0.2672, 0.7455, 0.2781], ["Se", "2i", 0.4329, 0.3512, 0.3115]], "relaxed_in": "r²SCAN+rVV10", "starting_structure": "a guess, made by putting other elements into another crystal's structure, and relaxing or resizing it with learned potentials"}, "ground_state": {"method": "r²SCAN+rVV10", "program": "dft", "energy_above_hull_meV_per_atom": 2, "magnetic_order": "none"}, "notes_on_the_results": {"notes": ["By Löwdin's projections, In1's p orbital along the axis of Vzz holds 0.59 electrons, and the two across it 0.54 each on average; In2's p orbital along the axis of Vzz holds 0.58 electrons, and the two across it 0.52 each on average. These counts move charge from anions to cations, so they compare only between sites with like neighbours, and to about 0.03 electron. In our tests an imbalance of under 0.2 electron followed the gradient poorly.", "Where the asymmetry is near 1, Vzz's sign and axis say little."]}, "run_times": {"this_property": ["r²SCAN+rVV10 single point with electric field gradients (28 atoms, 48 k-points): 36 s on 16 vCPUs (AMD EPYC).", "r²SCAN+rVV10 single point (28 atoms, 48 k-points): 72 s on 16 vCPUs (AMD EPYC).", "Together these used 29 vCPU-minutes."]}}